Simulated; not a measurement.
{"formula": "Ba6Ag5", "space_group": "Immm", "property": "plasma frequency and Fermi velocity", "method": {"name": "r²SCAN", "program": "The DFT code and BoltzTraP2 26.3.1", "known_error": "In our tests on 28 metals, its plasma frequencies missed the measured ones by 13% in the median and were mostly too high, most of all in the magnets Fe and FeSn, at 1.7 and 2.6 times the measured."}, "notes": ["BoltzTraP2 interpolated the bands from 249 irreducible k-points. The sums over the Fermi surface are at 300 K, without spin–orbit coupling. The plasma frequency is Drude's, unscreened. All electrons are taken to have one mean free path λ, which isn't calculated. Correlations that make electrons heavier are left out."], "structure": {"cell": {"a": 5.767, "b": 8.167, "c": 17.284}, "sites": [["Ba", "4g", 0, 0.2446, 0], ["Ba", "8l", 0, 0.2525, 0.3312], ["Ag", "2b", 0, 0.5, 0.5], ["Ag", "4i", 0, 0, 0.1667], ["Ag", "4j", 0.5, 0, 0.3343]], "relaxed_in": "r²SCAN", "starting_structure": "a calculated one from the Alexandria database"}, "values": {"plasma_frequency_eV": 3.02, "rms_fermi_velocity_1e5_m_per_s": 3.74, "resistivity_times_mean_free_path_1e-16_ohm_m2": 21.6, "lowest_plasma_frequency_eV": 2.77, "highest_plasma_frequency_eV": 3.19, "resistivity_times_mean_free_path_along_best_axis_1e-16_ohm_m2": 20.2, "resistivity_times_mean_free_path_along_worst_axis_1e-16_ohm_m2": 24.6}, "ground_state": {"method": "r²SCAN", "program": "dft", "energy_above_hull_meV_per_atom": 38, "magnetic_order": "none"}, "notes_on_the_results": {"notes": ["The plasma frequency is 3.19 eV along b, 3.09 along a and 2.77 along c, with a root mean square of 3.02. On their own k-mesh, these sums have 0.92 states per eV and atom at the Fermi level.", "The resistivity times λ is 20.2 × 10⁻¹⁶ Ω m² along b, 20.6 along a and 24.6 along c, with a harmonic mean of 21.6."]}, "run_times": {"this_property": ["r²SCAN single point with band energies, 5 runs (11 atoms, 135 k-points): from 12 s (bands at 40 k-points) to 29 s (bands at 320 k-points) on 16 vCPUs (AMD EPYC), summing to 1.8 min.", "BoltzTraP2, band interpolation and Boltzmann transport, 3 runs (11 atoms): from 4 s (6 bands, 40 irreducible k-points) to 5 s (6 bands, 249 irreducible k-points) on 4 vCPUs (AMD EPYC), summing to 14 s.", "Together these used 30 vCPU-minutes."]}}